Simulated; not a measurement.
{"formula": "La8C3NCl4", "space_group": "R-3m", "property": "optical response and colour of a metal", "method": {"name": "r²SCAN", "program": "dft", "known_error": "In our tests on 21 metals, its reflectance near 633 nm missed the measured one by 4 percentage points in the median, but by 19 to 28 in copper, TiN and AuAl₂, and in an earlier test by 38 in VN."}, "notes": ["The spectrum is that of independent particles, without local fields or spin–orbit coupling. The free electrons' damping isn't calculated, but taken as 0.1 eV. The transitions between bands are smeared by 0.1 eV, and their lifetimes, which would smooth peaks and dips, are left out.", "A reflectance is a flat surface's at normal incidence, and the colour is that of its mirror reflection in daylight. They and ε are means over polarisations. The film is free-standing and has that mean ε, and the sunlight is AM1.5G. The sphere is far smaller than the wavelength, and a value for a range is a mean over photon energy. The dip is the lowest clear local minimum from 390 to 750 nm, and its place is only rough.", "r²SCAN misplaces the f levels of La, so the transitions from or to them are unreliable.", "The lowest plasmon is taken as the first energy at which ε₁ rises through zero with an ε₂ under 2, or under 5 if that zero is sharp. The strongest peak of energy loss can lie far higher. Over 8 eV ε₁ often grazes zero, so the plasmon can be many eV wide, and another zero could have counted. Its energy hasn't been tested against measurement."], "values": {"unscreened_plasma_energy_of_free_electrons_eV": 3.08, "least_unscreened_plasma_energy_over_polarisations_eV": 1.34, "polarisation_of_plasmon_and_onset": "across c", "lowest_plasmon_eV": 11.42, "interband_onset_eV": null, "reflectance_percent": {"450 nm": 20, "550 nm": 17, "633 nm": 23, "650 nm": 25}, "permittivity_at_633_nm": {"ε1": 1.1, "ε2": 4.3}, "dip_in_reflectance": {"wavelength_nm": 560, "reflectance_percent": 17}, "interband_ε2": {"0.5 eV": 15, "0.75 eV": 12, "1 eV": 7.5, "1.25 eV": 8.9, "1.5 eV": 9.2, "2 eV": 4.0, "3 eV": 3.9, "5 eV": 5.1}, "colour_CIELAB": {"L*": 50, "a*": 8, "b*": -4, "C*": 9}, "sunlight_absorbed_by_an_opaque_piece_percent": 61, "daylight_through_a_10_nm_film_percent": 70, "width_of_hyperbolic_range_eV": 0.85, "absorption_of_a_small_sphere_in_water_um2_per_um3": {"400 to 700 nm": 15, "700 to 1350 nm": 16}, "mean_interband_ε2_from_800_to_2500_nm": 10}, "structure": {"cell": {"a": 7.67, "c": 21.881}, "sites": [["La", "6c", 0, 0, 0.2317], ["La", "18h", 0.1652, 0.8348, 0.5641], ["C", "9d", 0.5, 0, 0.5], ["N", "3b", 0, 0, 0.5], ["Cl", "3a", 0, 0, 0], ["Cl", "9e", 0.5, 0, 0]], "relaxed_in": "r²SCAN", "starting_structure": "a calculated one from the Alexandria database"}, "ground_state": {"method": "r²SCAN", "program": "dft", "energy_above_hull_meV_per_atom": 1, "magnetic_order": "none"}, "notes_on_the_results": {"notes": ["The free electrons' plasma energy is 3.08 eV (3.7 across c and 1.3 along c). The plasmon is given for light polarised across c, where the crystal conducts best. That polarisation's ε₁ first rises through zero at 1.78 eV, but with an ε₂ of 3.3 that is too damped to count as a plasmon. With such a loss a zero counts only if its width is under a fifth of its energy, and this one's width is 0.73 eV. The lowest zero that is sharp, or has little loss, is the plasmon at 11.42 eV. By axis, the lowest plasmons are: none under 8 eV (a zero at 1.78 eV is too damped) across c and 0.40 eV along c.", "Up to 8 eV, the mean ε₂ of the transitions between bands has local peaks of 16 at 0.6 eV, 10 at 1.4 eV and 8.3 at 4.0 eV. For light polarised across c, the ε₂ of the transitions between bands is already over 1 at 0.3 eV, the lowest energy that is looked at, so no onset is given. A clear window, in which it stays under 1 just above the plasmon, is looked for only where the plasmon lies under 5 eV.", "At 633 nm, by axis, ε is 1.3 + 3.2i across c and 0.78 + 6.6i along c. Depending on the polarisation, it reflects 18% across c and 33% along c, a contrast of 15 points.", "Between 0.5 and 5 eV, a small sphere of it in water absorbs with its most prominent peak at 1.58 eV, where its cross-section for each volume is 29 μm² per μm³ and ε is −2.3 + 3.9i for the polarisation that absorbs most. By 5 eV that cross-section has risen further, to 50. The sphere's plasmon needs ε₁ near −3.5 and a small ε₂.", "From 0.44 eV to 1.29 eV the crystal is hyperbolic: ε₁ is negative for one polarisation and positive for another, and in both larger in size than ε₂. The loss matters least at 0.46 eV, where ε is −49 + 32i across c and 3.9 + 2.3i along c. Its lower end is set by the positive ε₁, and just beyond it ε is 2.1 + 2.5i along c. Its upper end is set by the positive ε₁, and just beyond it ε is 17 + 18i along c."]}, "run_times": {"this_property": ["r²SCAN single point with independent-particle optics (16 atoms, 196 k-points, 267 bands, k·p interpolation between the k-points): 4.1 min on 4 vCPUs (Intel Xeon)."]}}